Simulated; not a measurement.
{"formula": "MgGeS3", "space_group": "P2_1/c", "property": "electric field gradients and quadrupole couplings", "method": {"name": "r²SCAN+rVV10", "program": "dft", "known_error": "In our tests on 74 crystals, 83 quadrupole couplings of various elements lay typically 10% from the measured ones, and within 25% four times in five, though small ones can be far off."}, "notes": ["The gradients are for atoms at rest. Vzz is the tensor's principal value of largest size. A coupling is the size of eQVzz/h, for the isotope's tabulated quadrupole moment Q (Stone, IAEA, INDC(NDS)-0833, 2021). A site's number counts its element's sites in the structure's order.", "The remaining notes are on the crystal's structure and ground state.", "The gap in r²SCAN+rVV10 is typically 20 to 30% too narrow, by our tests."], "caution": "Some of these results are doubtful; see the notes after them.", "values": {"sites": {"Mg": {"Vzz_1e21_V_per_m2": -1.24, "asymmetry": 0.89, "Vzz_axis": "towards a neighbouring S", "isotope": "25Mg", "quadrupole_coupling_size_MHz": 5.95, "highest_NQR_line_MHz": 1.6}, "Ge": {"Vzz_1e21_V_per_m2": -3.27, "asymmetry": 0.86, "isotope": "73Ge", "quadrupole_coupling_size_MHz": 15.5, "highest_NQR_line_MHz": 2.42}, "S1": {"Vzz_1e21_V_per_m2": 13.0, "asymmetry": 0.12, "isotope": "33S", "quadrupole_coupling_size_MHz": 21.8, "highest_NQR_line_MHz": 10.9}, "S2": {"Vzz_1e21_V_per_m2": 14.3, "asymmetry": 0.12, "isotope": "33S", "quadrupole_coupling_size_MHz": 24.0, "highest_NQR_line_MHz": 12.0}, "S3": {"Vzz_1e21_V_per_m2": -19.2, "asymmetry": 0.48, "isotope": "33S", "quadrupole_coupling_size_MHz": 32.2, "highest_NQR_line_MHz": 16.7}}}, "structure": {"cell": {"a": 8.543, "b": 8.462, "c": 6.748, "beta": 94.49}, "sites": [["Mg", "4e", 0.0215, 0.0746, 0.2241], ["Ge", "4e", 0.304, 0.6955, 0.4908], ["S", "4e", 0.082, 0.664, 0.9496], ["S", "4e", 0.2145, 0.0494, 0.9683], ["S", "4e", 0.4642, 0.751, 0.7555]], "relaxed_in": "r²SCAN+rVV10", "starting_structure": "a calculated one from the Open Quantum Materials Database"}, "ground_state": {"method": "r²SCAN+rVV10", "program": "dft", "energy_above_hull_meV_per_atom": 83, "magnetic_order": "none"}, "notes_on_the_results": {"notes": ["Where the asymmetry is near 1, Vzz's sign and axis say little."]}, "run_times": {"this_property": ["r²SCAN+rVV10 single point with electric field gradients (20 atoms, 90 k-points): 13 s on 16 vCPUs (AMD EPYC)."]}}